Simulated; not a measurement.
{"formula": "ScCuAg", "space_group": "P4/nmm", "property": "optical response and colour of a metal", "method": {"name": "r²SCAN", "program": "dft", "known_error": "In our tests on 21 metals, its reflectance near 633 nm missed the measured one by 4 percentage points in the median, but by 19 to 28 in copper, TiN and AuAl₂, and in an earlier test by 38 in VN."}, "notes": ["The spectrum is that of independent particles, without local fields or spin–orbit coupling. The free electrons' damping isn't calculated, but taken as 0.1 eV. The transitions between bands are smeared by 0.1 eV, and their lifetimes, which would smooth peaks and dips, are left out.", "A reflectance is a flat surface's at normal incidence, and the colour is that of its mirror reflection in daylight. They and ε are means over polarisations. The film is free-standing and has that mean ε, and the sunlight is AM1.5G. The sphere is far smaller than the wavelength, and a value for a range is a mean over photon energy. The dip is the lowest clear local minimum from 390 to 750 nm, and its place is only rough.", "r²SCAN puts the filled d bands of Cu and Ag too high, so any transitions from them begin too low, in a true metal by some tenths of an eV.", "The lowest plasmon is taken as the first energy at which ε₁ rises through zero with an ε₂ under 2, or under 5 if that zero is sharp. The strongest peak of energy loss can lie far higher. Over 8 eV ε₁ often grazes zero, so the plasmon can be many eV wide, and another zero could have counted. Its energy hasn't been tested against measurement."], "values": {"unscreened_plasma_energy_of_free_electrons_eV": 4.09, "least_unscreened_plasma_energy_over_polarisations_eV": 3.45, "polarisation_of_plasmon_and_onset": "across c", "lowest_plasmon_eV": 11.18, "interband_onset_eV": null, "reflectance_percent": {"450 nm": 44, "550 nm": 53, "633 nm": 47, "650 nm": 46}, "permittivity_at_633_nm": {"ε1": 5.6, "ε2": 18}, "dip_in_reflectance": {"wavelength_nm": 690, "reflectance_percent": 46}, "interband_ε2": {"0.5 eV": 44, "0.75 eV": 17, "1 eV": 12, "1.25 eV": 19, "1.5 eV": 17, "2 eV": 18, "3 eV": 9.5, "5 eV": 8.0}, "colour_CIELAB": {"L*": 77, "a*": -7, "b*": 7, "C*": 11}, "sunlight_absorbed_by_an_opaque_piece_percent": 48, "daylight_through_a_10_nm_film_percent": 25, "width_of_hyperbolic_range_eV": 0.0, "absorption_of_a_small_sphere_in_water_um2_per_um3": {"400 to 700 nm": 18, "700 to 1350 nm": 7.3}, "mean_interband_ε2_from_800_to_2500_nm": 20}, "structure": {"origin_choice": 2, "cell": {"a": 3.402, "c": 8.678}, "sites": [["Sc", "2c", 0.25, 0.25, 0.2309], ["Cu", "2c", 0.25, 0.25, 0.9257], ["Ag", "2c", 0.25, 0.25, 0.5892]], "relaxed_in": "r²SCAN", "starting_structure": "a calculated one from the Open Quantum Materials Database"}, "ground_state": {"method": "r²SCAN", "program": "dft", "energy_above_hull_meV_per_atom": 19, "magnetic_order": "none"}, "notes_on_the_results": {"notes": ["The free electrons' plasma energy is 4.09 eV (4.4 across c and 3.4 along c). The plasmon is given for light polarised across c, where the crystal conducts best. That polarisation's ε₁ first rises through zero at 1.08 eV, but with an ε₂ of 14 that is too damped to count as a plasmon. The lowest zero that is sharp, or has little loss, is the plasmon at 11.18 eV.", "Up to 8 eV, the mean ε₂ of the transitions between bands has local peaks of 22 at 1.4 eV, 20 at 2.1 eV, 13 at 4.2 eV and 7.5 at 5.7 eV. For light polarised across c, the ε₂ of the transitions between bands is already over 1 at 0.3 eV, the lowest energy that is looked at, so no onset is given. A clear window, in which it stays under 1 just above the plasmon, is looked for only where the plasmon lies under 5 eV.", "At 633 nm, by axis, ε is 5.1 + 14i across c and 6.7 + 26i along c. Depending on the polarisation, it reflects 43% across c and 55% along c, a contrast of 12 points.", "The absorption of a small sphere of it in water has no strong, clear peak between 0.5 and 5 eV, but rises to 66 μm² per μm³ by 5 eV. The sphere's plasmon needs ε₁ near −3.5 and a small ε₂.", "From 2.58 eV to 2.91 eV, ε₁ is negative for one polarisation and positive for another, and that is the widest of several such stretches. But to count as hyperbolic it has to be larger in size than ε₂ in both, and no such range is 0.05 eV wide. Within that stretch it comes nearest at 2.86 eV, where ε is 1.4 + 11i across c and −0.86 + 6.9i along c."]}, "run_times": {"this_property": ["r²SCAN single point with independent-particle optics (6 atoms, 588 k-points, 147-point k-mesh for the optics, 91 bands, k·p interpolation between the k-points): 40 s on 4 vCPUs (AMD EPYC)."]}}